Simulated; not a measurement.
{"formula": "GaAs", "space_group": "F-43m", "property": "point defect", "of": {"defect": "S on As's site"}, "method": {"name": "HSE06 supercell at one k-point, with the atoms relaxed from where r²SCAN left them after a search in PBEsol, and corrected for its size", "program": "VASP 6.6.1, with our DFT code for the band gap and the permittivities, and pydefect 0.10.1 for the correction", "known_error": "Twenty donors' levels were 0.13 eV from measured ones on average, but the eight deeper than 0.1 eV were 0.3 off and the worst 1.2; those tests had no relaxation in the hybrid. This method failed a later check on impurities of many sorts, though it would have passed without the cases in Ge. It missed 11 of 52 measured levels, and we allowed at most a fifth. With each missed one put at a band edge, it was off by 17% of the gap on average, and a guess of mid-gap by 24%. That leaves out 54 more, which it hadn't settled or hadn't been run for. Of the 33 in hosts other than Ge it missed 2, and was off by 9%, against that guess's 24%."}, "notes": ["A DX centre isn't ruled out, since the search has missed that deep state of charge −1 in other such donors. Only the nearest neighbours are listed, so longer bonds may be left out.", "A shallow level's depth isn't the hybrid's own, since the model takes its mass and permittivity from the study in r²SCAN."], "caution": "Some of these results are doubtful; see the notes after them.", "values": {"host_band_gap_eV": 1.35, "stable_charges": [1, 0], "further_charges_may_be_stable": true, "transition_levels": [{"charges": "+1/0", "above_valence_band_eV": 1.35, "below_conduction_band_eV": 0.0, "kind": "shallow donor"}]}, "measured": ["Measured on GaAs (F-43m): defect level below the conduction band 5.9 meV, or 0.0059 eV (for S, donor, As site).", "Measured on GaAs (F-43m): defect level below the conduction band 6 meV (for S, donor).", "Measured on GaAs (F-43m): defect level below the conduction band 0.006 eV (for S, simple donor).", "Measured on GaAs (F-43m): defect level below the conduction band 5.87 meV (for S, donor)."], "structure": {"cell": {"a": 5.666}, "sites": [["Ga", "4a", 0, 0, 0], ["As", "4c", 0.25, 0.25, 0.25]], "relaxed_in": "r²SCAN", "starting_structure": "a measured one from the Crystallography Open Database"}, "ground_state": {"method": "r²SCAN", "program": "our DFT code", "energy_above_hull_meV_per_atom": 0, "magnetic_order": "none"}, "notes_on_the_results": {"notes": ["Charges from +1 to −3 were calculated, in a supercell of 54 atoms whose images lie 12.0 Å apart. There, at one mean-value k-point, away from Γ, VASP relaxed 16 defect structures with PBEsol, and then, with r²SCAN, the best at each charge that the defect held. A relaxation stops, often at its first step in the second functional, once it is predicted to gain under 4 meV more in the first or 8 meV in the second, and that gain is counted. One that runs out of steps may have up to 50 meV left. The size correction (after Kumagai and Oba) uses a static permittivity of 13.6.", "VASP then relaxed the perfect cell and five of the defect's structures in HSE06, on the same lattice. The perfect cell's atoms hardly moved. The valence-band top is the perfect cell's highest level, moved by r²SCAN's step from its k-point to the true top, and the gap of 1.4 eV is HSE06's by our DFT code.", "With r²SCAN, VASP also ran the states that are stable or nearly so in a larger supercell, of 128 atoms whose images lie 16.0 Å apart, but at a charge of 0, a carrier that was held in the first cell didn't stay localised there. So they all keep the first cell's energies, of which that state's is less sure than usual.", "As the Fermi level rises through the gap, the defect's charge goes from +1 to 0. (+1/0) is shallow: no deeper state of its electron was found, and a hydrogen-like model with a calculated band mass of 0.072 free-electron masses binds it by under 0.01 eV. No negative state was found to be stable in the gap.", "Counting from the valence-band top, the study from r²SCAN's energies, in the same gap, has (+1/0) shallow, under 0.01 eV from the conduction-band bottom by a hydrogen-like model.", "At a charge of +1, it has 4 Ga at 2.47 to 2.50 Å, where As had 4 Ga at 2.45 Å.", "The defect's own relaxation in HSE06 gained 0.00 eV at +1, 0.00 eV at 0, 0.01 eV at −1, 0.02 eV at −2 and 0.01 eV at −3.", "The remaining notes are on the crystal's structure and ground state.", "At its size, the gap in r²SCAN is typically 20 to 40% too narrow, by our tests, and can be under half the real one."]}, "run_times": {"this_property": ["Our DFT code, r²SCAN single point (2 atoms, 6×6×6 k-mesh): 3 s on 4 vCPUs (AMD EPYC).", "Our DFT code, HSE06 single point with band energies (2 atoms, 7×7×7 k-mesh, bands at 1 k-point): 8 s on 16 vCPUs (AMD EPYC).", "Our DFT code, r²SCAN single point with band energies (2 atoms, 7×7×7 k-mesh, bands at 4 k-points): 4 s on 4 vCPUs (AMD EPYC).", "Our DFT code, r²SCAN DFPT Γ-point phonons, permittivity and Born charges with their ground state (2 atoms, 8×8×8 k-mesh, 8×8×8 k-mesh for the density and further k-points of its own for the field's response): 16 s on 4 vCPUs (Intel Xeon).", "pydefect, finite-size charge corrections, 27 runs: 2 to 4 s each on 4 vCPUs (AMD EPYC), summing to 79 s.", "Its runs, timed or not, include those on the perfect crystal, and the semilocal search for the defect's structures."]}}